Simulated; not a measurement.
{"formula": "SrYF5", "space_group": "P4/mmm", "property": "refractive index and optical absorption", "method": {"name": "r²SCAN by independent particles, moved to HSE06's gap, without excitons, local fields, phonons or spin–orbit coupling", "program": "dft", "known_error": "In our tests on 54 crystals with direct gaps over 1.2 eV, it missed the refractive index measured below the gap by 3% on average, while Abbe numbers were about a quarter too high, and absorption near the edge was often only half the measured."}, "notes": ["The onsets rest on HSE06's gap, which is too narrow in such halides, and leave out excitons, which lower a real edge and so take back part of that error. In our tests on five, that gap lay from 1.5 eV under the measured edge of absorption to 0.3 above it.", "The remaining notes are on the crystal's structure and ground state.", "The gap of a halide in r²SCAN is typically 25 to 35% too narrow, by our tests."], "caution": "The crystal's structure or ground state is in some doubt; see the notes after the results.", "values": {"refractive_index_at_long_wavelengths": 1.54, "electronic_permittivity": 2.37, "refractive_index_at_589_nm": 1.55, "refractive_index_at_589_nm_by_polarisation": {"across c": 1.55, "along c": 1.54}, "birefringence_at_long_wavelengths": 0.011, "birefringence_at_589_nm": 0.011, "abbe_number": 100, "onset_of_direct_absorption_at_1_per_μm_eV": 9.12, "onset_above_band_gap_eV": 0.53, "onset_of_direct_absorption_at_10_per_μm_eV": 9.47, "direct_absorption_at_589_nm_per_μm": 0, "efficiency_of_an_ideal_solar_cell_0.5_μm_thick_by_direct_absorption_percent": 0.0}, "structure": {"cell": {"a": 3.796, "c": 6.307}, "sites": [["Sr", "1a", 0, 0, 0], ["Y", "1d", 0.5, 0.5, 0.5], ["F", "1c", 0.5, 0.5, 0], ["F", "4i", 0, 0.5, 0.3025]], "relaxed_in": "r²SCAN", "starting_structure": "a calculated one from the Alexandria database"}, "ground_state": {"method": "r²SCAN", "program": "dft", "energy_above_hull_meV_per_atom": 59, "magnetic_order": "none"}, "notes_on_the_results": {"notes": ["Every transition is moved up by 1.50 eV, which makes the least direct gap 8.59 eV, as in HSE06. That is also its band gap, to within 0.02 eV.", "The transition across r²SCAN's least direct gap, at Γ, is weak: its Kane energy 2|p|²/m is 0.14 eV, as a mean over polarisations (0.00 across c and 0.42 along c). The first transition at that point whose mean Kane energy is 1 eV or more lies 0.94 eV higher.", "Direct absorption that is under 1 per μm, but can still matter in a thick piece, begins at the least direct gap of 8.59 eV.", "Some polarisation reaches 1 per μm at 9.09 eV, and at 9.78 eV all of them do, a spread of 0.69 eV. By axis, it is first reached at 9.78 eV across c and 9.09 eV along c.", "Up to 16 eV, the mean ε₂, smoothed by 0.1 eV, has peaks of 0.40 at 9.5 eV and 3.7 at 12.5 eV.", "The remaining notes are on the crystal's structure and ground state.", "Another structure of this formula, one built by analogy with a form of BaYF₅, in space group C2/c, lies 43 meV per atom below the crystal."]}, "run_times": {"this_property": ["HSE06 single point with band energies (7 atoms, 75 k-points, bands at 6 k-points): 7 s on 16 vCPUs (AMD EPYC).", "r²SCAN single point with independent-particle optics (7 atoms, 192 k-points, 48-point k-mesh for the optics, 62 bands, k·p interpolation between the k-points): 63 s on 4 vCPUs (Intel Xeon).", "r²SCAN single point with independent-particle optics (7 atoms, 192 k-points, 1 k-point for the optics, 26 empty bands): 12 s on 4 vCPUs (Intel Xeon).", "Together these used 6.9 vCPU-minutes."]}}